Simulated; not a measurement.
{"guest": "Mo", "face": "TiSi(210)", "about": "Mo in place of Si, from the face inwards. That bears on whether it gathers at the face of a growing film of TiSi, or is buried in it. The face was cut from the crystal with a = 6.52, b = 3.63, c = 4.99 Å, with Si and Ti outermost.", "method": "Plane-wave PAW DFT in VASP 6.6.1, with its usual datasets at 450 eV. rev-vdW-DF2 made the structures, from the proposals of the learned potential PET-MAD. RPBE, BEEF-vdW and r²SCAN+rVV10 are single points on those, with all lengths scaled to each one's own lattice. The face is an ideal one, in a small cell with no other defect, and energies are electronic unless they say otherwise. The slab is Ti40Si40, 10.6 Å thick with its lowest 24 atoms held, in a cell of 0.97 nm² by 24 Å. Its k-mesh is 2×2 shifted for structures and 3×4 shifted for energies, which are extrapolated from a Gaussian smearing of 0.2 eV, and have a dipole correction. The slab's runs have no spin, and each state was tested for a magnet from one start in rev-vdW-DF2. Against rev-vdW-DF2's, lengths are +1.0% in RPBE, +0.1% in BEEF-vdW, -0.2% in r²SCAN+rVV10. The guest is counted from solid Mo, and the atom that it replaces from solid Si, which needn't be in equilibrium with this compound.", "search": "One Si atom was replaced in each of 4 of its planes. At each site, PET-MAD relaxed 32 starts up to 1.5 Å off the site, and DFT the lowest one or two that stayed within 2.4 Å of it and left the other atoms on theirs. Any structure in which whole planes of the film had slid was set aside, even if lower, since these values are for the unfaulted film. The guest may be lower between the atoms, on top of the face, or where a neighbour has filled the site, none of which is sought here, and nor is any barrier.", "known_errors": ["Our check against measurements, mostly quoted ones, had only lone atoms in pure metals, with no halogen and only two on a lattice site. It added the interstitials' zero-point energies. For the deepest H's energy against the enthalpy of solution in the bulk, in 14 cases (H), rev-vdW-DF2 was off by a mean 0.11 eV (24% of their mean size), and by 21% in the changes between them, which met our mark. The first figure is 42% in RPBE, 52% in BEEF-vdW and 23% in r²SCAN+rVV10. For the face's state against the deepest, beside the enthalpy of segregation, in 15 cases (C, S, Si and H), rev-vdW-DF2 was off by a mean 0.29 eV (23% of their mean size), and by 56% in the changes between them, which missed our mark. The first figure is 25% in RPBE, 25% in BEEF-vdW and 30% in r²SCAN+rVV10. Those on a lattice site were off by 0.70 eV (50%) and 0.75 eV (79%), against measurements that we had marked beforehand as weak.", "In random samples, the differences between a case's states and tops moved by a mean 0.01 eV (1% of their mean size) and at most 0.10 eV, in 174 cases, with two more k-points each way in rev-vdW-DF2. Lone atoms' formation energies then moved by a mean 0.01 eV (1% of their mean size) and at most 0.14 eV, in 171 cases. The Bader charges' grid wasn't tested.", "Our DFT code, a second code with its own datasets, differed on the energies between states and tops by a mean 0.02 eV (1% of their mean size) and at most 0.14 eV, in 122 cases, and in r²SCAN+rVV10 by a mean 0.02 eV (1% of their mean size) and at most 0.15 eV, in 122 cases. It didn't repeat the formation energies.", "On lattice sites, a larger slab moved those differences in rev-vdW-DF2 by a mean 0.11 eV (13% of their mean size) and at most 0.53 eV, in 18 cases, and the formation energies by a mean 0.09 eV (5% of their mean size) and at most 0.59 eV, in 20 cases.", "Between the atoms, a larger slab moved those differences in rev-vdW-DF2 by a mean 0.08 eV (4% of their mean size) and at most 0.37 eV, in 9 cases, and the formation energies by a mean 0.05 eV (4% of their mean size) and at most 0.20 eV, in 9 cases.", "With three times the starts, on the same potential, 1 of 119 states and 1 of 15 tops were new or over 0.05 eV lower."], "sites": [{"site_under_the_outermost_atoms_Å": 0.0, "the_guest_lies": "in the site", "formation_energy_eV": {"rev-vdW-DF2": 2.78, "RPBE": 2.74, "BEEF-vdW": 2.73, "r²SCAN+rVV10": 3.08, "range": "0.35 eV, 12% of their mean size", "signs": "agree"}, "energy_over_that_at_5.0_Å_eV": {"rev-vdW-DF2": 0.0, "RPBE": 0.02, "BEEF-vdW": -0.09, "r²SCAN+rVV10": 0.08, "range": "0.17 eV, of values near zero", "signs": "differ"}, "in_rev-vdW-DF2": {"move_off_the_site_Å": 0.29, "height_over_the_clean_face's_outermost_atoms_Å": 0.29, "nearest_neighbours_Å": {"Ti": [2.43, 2.61, 2.62, 2.82, 2.86], "Si": [2.53]}, "bader_charge_e": -0.88, "largest_move_of_a_film_atom_Å": 0.19, "it_and_its_neighbours_Å": "Mo 0.00 0.00 0.29; Ti -2.13 -0.92 -0.44; Si 0.93 2.11 -0.74; Ti 2.51 0.08 -0.41; Ti 0.60 -2.29 -0.84; Ti 0.07 0.15 -2.53; Ti -1.63 2.07 -0.83"}}, {"site_under_the_outermost_atoms_Å": 0.7, "the_guest_lies": "in the site", "formation_energy_eV": {"rev-vdW-DF2": 2.45, "RPBE": 2.47, "BEEF-vdW": 2.51, "r²SCAN+rVV10": 2.76, "range": "0.31 eV, 12% of their mean size", "signs": "agree"}, "energy_over_that_at_5.0_Å_eV": {"rev-vdW-DF2": -0.34, "RPBE": -0.25, "BEEF-vdW": -0.31, "r²SCAN+rVV10": -0.24, "range": "0.10 eV, 35% of their mean size", "signs": "agree"}, "in_rev-vdW-DF2": {"move_off_the_site_Å": 0.15, "height_over_the_clean_face's_outermost_atoms_Å": -0.53, "nearest_neighbours_Å": {"Ti": [2.41, 2.51, 2.55, 2.59, 2.88, 3.03], "Si": [2.52, 2.57]}, "bader_charge_e": -0.81, "largest_move_of_a_film_atom_Å": 0.14, "it_and_its_neighbours_Å": "Mo 0.00 0.00 -0.53; Ti 1.49 -1.90 -0.43; Ti 2.20 1.15 -0.85; Si -2.41 0.42 0.08; Ti -0.76 2.43 -0.42; Si 0.15 1.56 -2.56; Ti -1.58 -2.03 -0.83; Ti 0.79 -0.93 -3.14; Ti -2.14 0.40 -2.64"}}, {"site_under_the_outermost_atoms_Å": 3.4, "the_guest_lies": "in the site", "formation_energy_eV": {"rev-vdW-DF2": 2.7, "RPBE": 2.66, "BEEF-vdW": 2.76, "r²SCAN+rVV10": 2.93, "range": "0.27 eV, 10% of their mean size", "signs": "agree"}, "energy_over_that_at_5.0_Å_eV": {"rev-vdW-DF2": -0.08, "RPBE": -0.06, "BEEF-vdW": -0.06, "r²SCAN+rVV10": -0.07, "range": "0.02 eV, of values near zero", "signs": "agree"}, "in_rev-vdW-DF2": {"move_off_the_site_Å": 0.37, "height_over_the_clean_face's_outermost_atoms_Å": -3.46, "nearest_neighbours_Å": {"Ti": [2.5, 2.51, 2.54, 2.55, 2.67, 2.81, 3.03], "Si": [2.53, 2.56, 2.98]}, "bader_charge_e": -0.88, "largest_move_of_a_film_atom_Å": 0.27, "it_and_its_neighbours_Å": "Mo 0.00 0.00 -3.46; Ti 0.21 1.03 -5.72; Ti -0.35 2.33 -2.58; Si -0.69 -2.26 -2.54; Ti 0.18 -0.32 -0.94; Ti -2.49 -0.32 -3.01; Si 1.79 -1.04 -4.95; Ti 2.51 0.84 -3.14; Ti -0.49 -2.21 -5.12; Si -2.03 -0.27 -5.62; Ti 1.90 -2.23 -2.66"}}, {"site_under_the_outermost_atoms_Å": 5.0, "the_guest_lies": "in the site", "formation_energy_eV": {"rev-vdW-DF2": 2.78, "RPBE": 2.72, "BEEF-vdW": 2.82, "r²SCAN+rVV10": 3.0, "range": "0.28 eV, 10% of their mean size", "signs": "agree"}, "in_rev-vdW-DF2": {"move_off_the_site_Å": 0.4, "height_over_the_clean_face's_outermost_atoms_Å": -4.72, "nearest_neighbours_Å": {"Ti": [2.5, 2.52, 2.54, 2.71, 2.73, 2.74, 3.07], "Si": [2.54, 2.54, 2.87]}, "bader_charge_e": -0.79, "largest_move_of_a_film_atom_Å": 0.32, "it_and_its_neighbours_Å": "Mo 0.00 0.00 -4.72; Ti -1.70 1.59 -5.65; Ti 1.68 1.80 -5.25; Si 2.18 -0.83 -5.74; Si -0.22 -2.10 -3.31; Ti -1.01 0.38 -2.42; Ti -2.19 -1.55 -5.10; Ti 2.02 -0.90 -3.13; Ti 0.14 -0.36 -7.43; Si 1.32 1.50 -2.67; Ti 0.64 -2.87 -5.59"}}], "run_times": ["rev-vdW-DF2 single points on a crystal at several volumes in VASP, 3 runs (1 to 8 atoms): 353 to 549 s each on 16 vCPUs (AMD EPYC, Intel Xeon).", "RPBE single points on a crystal at several volumes in VASP, 3 runs (1 to 8 atoms): 23 to 211 s each on 16 vCPUs (AMD EPYC, Intel Xeon).", "BEEF-vdW single points on a crystal at several volumes in VASP, 3 runs (1 to 8 atoms): 395 to 566 s each on 16 vCPUs (AMD EPYC, Intel Xeon).", "r²SCAN+rVV10 single points on a crystal at several volumes in VASP, 3 runs (1 to 8 atoms): 94 to 863 s each on 16 vCPUs (AMD EPYC).", "a search with the learned potential PET-MAD, 5 runs (80 atoms): 66 to 87 s each on 16 vCPUs (AMD EPYC).", "rev-vdW-DF2 relaxation of a slab in VASP, with the learned potential PET-MAD choosing the steps, 6 runs (80 atoms): 752 to 1,634 s each on 16 vCPUs (AMD EPYC, Intel Xeon).", "rev-vdW-DF2 single point on a slab in VASP, with Bader's charges by critic2, 5 runs (80 atoms): 1,052 to 4,116 s each on 16 vCPUs (AMD EPYC).", "RPBE, BEEF-vdW and r²SCAN+rVV10 single points on a slab in VASP, 5 runs (80 atoms): 5,181 to 8,911 s each on 16 vCPUs (AMD EPYC, Intel Xeon).", "rev-vdW-DF2 test for spin in VASP, 5 runs (80 atoms): 1,394 to 5,895 s each on 16 vCPUs (AMD EPYC)."]}